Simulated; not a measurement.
{"material": "amorphous Ge₄₂Sb₂₇Te₃₁", "family": "infrared chalcogenide glasses", "design": {"base": "Ge", "second": "Te", "second_percent": 31, "third": "Sb", "third_percent": 27, "fourth": null, "fourth_percent": 0}, "nominal_atomic_percent": {"Ge": 42.0, "Sb": 27.0, "Te": 31.0}, "method": "A learned potential (a NEP) cooled 6 melts of about 100 atoms (starting temperature 1200 K) at 0.7 K/ps, under 0.3 GPa, and another, PET-MAD, annealed them. r²SCAN+rVV10 then relaxed each glass's atoms and volume at 0 K. The melts were cooled under a load, which was chosen to bring six trial glasses near their measured densities. So fast a quench leaves more disorder than a real glass has, and the composition may really crystallise or unmix. The cells were relaxed in r²SCAN+rVV10 at one k-point, without spin, first by VASP and then more tightly by our DFT code, which moved a cell's atoms by up to 0.97 Å. The density, the neighbours, the spectrum and HSE06's levels are our DFT code's, of the cells as it left them. The moduli, the formation energy and any dielectric constant are VASP's, of the cells as VASP had left them. A cell counts as relaxed if no force is over 0.15 eV/Å. A learned potential proposes how the ions follow a strain or a field, and directions in which it slides are pinned. That can leave one cell's modulus a fifth too high. The moduli are Voigt's averages, an upper bound. Neighbours are counted within 0.4 Å of the sum of their covalent radii but not across four-membered rings, and their means are over the atoms. The mean bond length averages each kind of bond's median. The formation energy is from the elements' crystals and molecules, whose runs had their own cutoff and k-meshes, with no correction. The electrons' responses are plain r²SCAN's. The spectrum is our DFT code's, of independent electrons on a 2×2×2 mesh, with the empty bands raised by HSE06's shift. Tauc's line is fitted where α is 100,000 to 400,000 per cm. The index is at 1550 nm, from that spectrum alone. The index leaves out the defects' absorption, below the Tauc gap or under 0.25 eV in r²SCAN. A nearly gapless cell's index can be a fifth from the others'. The gap between a cell's HSE06 levels is left out where its gap at Γ in r²SCAN+rVV10 is under 0.25 eV, as such a cell may have a lower state with spin. In plain r²SCAN the mean gap of the cells whose HSE06 gaps are given is 0.36 eV at Γ, but 0.07 eV on the spectrum's mesh, so a gap at Γ can overstate a cell's band gap.", "check_against_measurements": {"summary": "Against measurements on chalcogenide films and glasses, this method's mean error, and its root-mean-square error in a change, were: density 3% low and 4% (32 cases, and 1 with no value); Young's modulus 14% low and 20% (32 cases); index 7% high and 11% (18 cases); dielectric constant κ 4% high and 24% (8 cases, and 2 with no value); Tauc gap 22% low and 29% (27 cases). Over amorphous materials of all sorts, they were 1% high and 2% for 50 bond lengths, and 1% high and 13% for 53 coordination numbers. Between like materials the Tauc gap did no better than predicting no change. There were too few cases to judge dielectric constant κ. No formation energy or thermal conductivity was compared. The check didn't have our DFT code's relaxation, spectra and levels, so the errors with those are untested.", "properties": {"density": {"bar": "met", "least_change_taken_as_resolved": "10%"}, "Young's modulus": {"bar": "missed, with an error in a change of 20%, against a bar of 13% and 44% for predicting no change", "least_change_taken_as_resolved": "22%"}, "refractive index": {"bar": "missed, with an error in a change of 11%, against a bar of 3.5% and 22% for predicting no change", "least_change_taken_as_resolved": "13%"}, "mean bond length": {"bar": "missed, with an error in a change of 2.7% among films, against a bar of 2% and 22% for predicting no change", "least_change_taken_as_resolved": "4%"}, "mean coordination number": {"bar": "missed, with an error in a change of 13% (15% among films), against a bar of 10% and 69% for predicting no change", "least_change_taken_as_resolved": "17%"}}, "failed": {"Tauc gap, between like materials": "an error in a change of 29%, against a bar of 9% and 24% for predicting no change"}}, "density_g_per_cm3": {"mean": 5.691, "standard_error": 0.038, "cells": 6}, "youngs_modulus_gpa": null, "refractive_index": {"mean": 5.163, "standard_error": 0.168, "cells": 6}, "tauc_gap_ev": {"mean": 0.312, "standard_error": 0.055, "cells": 6}, "mean_coordination": {"mean": 3.2, "standard_error": 0.035, "cells": 6}, "mean_bond_length_angstrom": {"mean": 2.691, "standard_error": 0.01, "cells": 6}, "formation_energy_ev_per_atom": {"mean": 0.101, "standard_error": 0.003, "cells": 6}, "reuss_lower_bound_on_youngs_modulus_gpa": null, "neighbours": {"Ge": {"Ge": {"number": 1.714, "median_distance_angstrom": 2.482}, "Sb": {"number": 0.909, "median_distance_angstrom": 2.695}, "Te": {"number": 1.179, "median_distance_angstrom": 2.68}}, "Sb": {"Ge": {"number": 1.414, "median_distance_angstrom": 2.695}, "Sb": {"number": 1.037, "median_distance_angstrom": 2.929}, "Te": {"number": 0.827, "median_distance_angstrom": 2.897}}, "Te": {"Ge": {"number": 1.597, "median_distance_angstrom": 2.68}, "Sb": {"number": 0.72, "median_distance_angstrom": 2.897}}}, "spectrum": {"note": "Near and below the gap it includes the defect states that so fast a quench leaves. There one cell's transition can dominate, and so coarse a mesh can exaggerate it. Points that those lowest transitions dominate are left out.", "photon_energy_ev": [0.8, 1.3, 1.8, 2.3, 2.8, 3.3], "epsilon_2": [12.424, 16.229, 19.379, 20.078, 19.916, 18.34]}, "each_cells_hse06_gap_between_levels_at_gamma_ev": [null, 0.459, 0.508, 0.442, 0.521, 0.605], "hse06_shift_of_the_spectrum_ev": 0.216, "each_cells_refractive_index": [5.757, 5.091, 5.27, 4.548, 4.896, 5.362], "notes_on_the_results": {"why_null": "Values of youngs_modulus_gpa and reuss_lower_bound_on_youngs_modulus_gpa that aren't known to be sound are left out.", "remarks": ["Cell 1 gave no response to a field. As VASP had left it, its gap in r²SCAN is under 0.25 eV, which is too narrow for a finite field.", "Cell 2 gave no response to a field. As VASP had left it, its gap in r²SCAN is under 0.25 eV, which is too narrow for a finite field.", "Cell 3 gave no response to a field. As VASP had left it, its gap in r²SCAN is under 0.25 eV on the spectrum's finer mesh, which is too narrow for a finite field, and its response is left out.", "Cell 4 gave no response to a field. As VASP had left it, its gap in r²SCAN is under 0.25 eV, which is too narrow for a finite field.", "HSE06's highest filled and lowest empty levels at Γ may be a defect's.", "HSE06's shift is how much further apart it puts the six levels on each side of the gap, on average, than r²SCAN does.", "Tauc's line is fitted to the cells' mean r²SCAN spectrum of independent electrons, raised by HSE06's shift, where α is 100,000 to 400,000 cm⁻¹.", "The cells that have a spectrum have a mean density of 5.691 g/cm³.", "These cells' mean spectrum absorbs at the index's wavelength (α is about 100,000 cm⁻¹), so that figure is the real part."]}, "run_times": ["melt and quench on a learned NEP in LAMMPS, and an anneal on PET-MAD-S 1.6, 6 runs (97 to 103 atoms): 805 to 1,559 s each on 4 vCPUs (AMD EPYC, Intel Xeon).", "r²SCAN+rVV10 relaxation in our DFT code, 6 runs (97 to 103 atoms): 53 to 194 s each on 8 vCPUs (AMD EPYC).", "r²SCAN optical spectrum and HSE06 levels in our DFT code, 6 runs (97 to 103 atoms): 102 to 197 s each on 16 vCPUs (AMD EPYC, Intel Xeon)."]}